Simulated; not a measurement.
{"formula": "CsScUSe5", "space_group": "Cmcm", "property": "refractive index and optical absorption", "method": {"name": "r²SCAN+rVV10 by independent particles, moved to HSE06's gap, without excitons, local fields, phonons or spin–orbit coupling", "program": "dft", "known_error": "We have no test on magnets, and in our tests on 54 other crystals with direct gaps over 1.2 eV, it missed the refractive index measured below the gap by 3% on average."}, "notes": ["Spin–orbit coupling, which is left out, splits a partly filled f shell, and may change the gap and this spectrum markedly.", "The onsets share the error of HSE06's gap. We have no test on such magnets, and in our tests on four magnetic dioxides of actinides HSE06 missed the measured gap by 0.3 eV on average.", "The remaining notes are on the crystal's structure and ground state.", "A partly filled 5f shell has several states in r²SCAN, and a calculation can end in one that is up to 0.1 eV per atom above the lowest, with another gap and another ranking of the magnetic orders.", "The ground state's moments on uranium are the spins alone, without the orbital moments that spin–orbit coupling brings. The real moments on uranium, and their order, may be quite different, or they may vanish.", "r²SCAN puts the filled 5f levels of uranium too high and the empty ones too low, so the real gap may be much wider than r²SCAN's.", "r²SCAN+rVV10 can choose the wrong magnetic order, or give one to a crystal that really has none."], "caution": "Some of these results are doubtful; see the notes after them.", "structure": {"cell": {"a": 4.016, "b": 21.453, "c": 10.66}, "sites": [["Cs", "4c", 0, 0.1605, 0.25], ["Sc", "4a", 0, 0, 0], ["U", "4c", 0, 0.382, 0.25], ["Se", "4c", 0, 0.9794, 0.25], ["Se", "8f", 0, 0.2018, 0.6391], ["Se", "8f", 0, 0.4152, 0.5162]], "relaxed_in": "r²SCAN+rVV10", "starting_structure": "a calculated one from the Materials Project"}, "values": {"refractive_index_at_long_wavelengths": 2.48, "electronic_permittivity": 6.15, "refractive_index_at_589_nm": 2.71, "refractive_index_at_589_nm_by_polarisation": {"along a": 2.76, "along b": 2.56, "along c": 2.81}, "birefringence_at_long_wavelengths": 0.161, "birefringence_at_589_nm": 0.252, "abbe_number": null, "onset_of_direct_absorption_at_1_per_μm_eV": 2.21, "onset_above_band_gap_eV": 0.15, "onset_of_direct_absorption_at_10_per_μm_eV": 3.01, "direct_absorption_at_589_nm_per_μm": 0.044, "efficiency_of_an_ideal_solar_cell_0.5_μm_thick_by_direct_absorption_percent": 14.3}, "ground_state": {"method": "r²SCAN+rVV10", "program": "dft", "energy_above_hull_meV_per_atom": 0, "magnetic_order": "antiferromagnetic"}, "notes_on_the_results": {"notes": ["Every transition is moved up by 1.32 eV, which makes the least direct gap 2.07 eV, as in HSE06. That is also its band gap, to within 0.02 eV.", "The transition across r²SCAN+rVV10's least direct gap is forbidden or nearly so: its Kane energy 2|p|²/m is under 0.01 eV. The first transition at that point whose mean Kane energy is 1 eV or more lies 2.19 eV higher.", "Some polarisation reaches 1 per μm at 2.20 eV, and at 2.32 eV all of them do, a spread of 0.13 eV. By axis, it is first reached at 2.31 eV along a, 2.32 eV along b and 2.20 eV along c.", "Up to 9 eV, the mean ε₂, smoothed by 0.1 eV, has peaks of 6.9 at 4.3 eV, 5.8 at 6.0 eV and 8.9 at 7.6 eV.", "Light of 589 nm lies above the direct gap, so the index there is the real part of a complex one, which we haven't tested and which can change fast with the wavelength. The mean index rises by 0.1530 from 656 to 486 nm, for an Abbe number of 11.2, which doesn't count, since the crystal absorbs at or near those wavelengths.", "Sunlight (AM1.5G) offers 13.3 mA/cm² above the band gap of 2.06 eV, of which a film 500 nm thick on a mirror, with no reflection at its front, absorbs 8.9. With only the radiative loss of a perfect absorber with that gap, a film's efficiency would be 14.3%. That is as uncertain as the absorption near the edge.", "The shift exceeds the gap that it corrects, so the strength of the absorption near the edge is uncertain. Where that absorption is strong, the index is uncertain too, even at long wavelengths. In a magnet one shift for all transitions is crude, and those within an ion's own shell, which colour many such crystals, are missing. Local fields, which are strong in a molecule or a molecular ion, would lower the index most along its bonds, and can halve the birefringence. With uranium, spin–orbit coupling could lower the edge by anything from almost nothing to about 1.2 eV, and no value from this spectrum is corrected for that. If p, d or f levels of uranium form a band edge, spin–orbit coupling mixes them, which can brighten a weak or forbidden transition, though not one that parity forbids, and can shrink the spread between polarisations. r²SCAN+rVV10 misplaces the f levels of uranium, so the transitions from or to them are unreliable."]}, "run_times": {"this_property": ["HSE06 single point with band energies, 2 runs (32 atoms, 6 k-points, bands at 6 k-points, spin-polarised): 17 to 21 min each on 32 vCPUs (AMD EPYC).", "PBEsol+U single point, 2 runs (32 atoms, 4 k-points, spin-polarised): 46 to 71 s each on 4 vCPUs (AMD EPYC).", "PBEsol+U search for the lowest filling of the orbitals (32 atoms, 4 k-points, spin-polarised, light settings): 3.7 min on 16 vCPUs (AMD EPYC).", "r²SCAN+rVV10 single point with independent-particle optics, 2 runs (32 atoms, 40 k-points, spin-polarised): 3.7 min (1 k-point for the optics, 118 empty bands) and 3.7 h (230 empty bands, k·p interpolation between the k-points) on 16 vCPUs (AMD EPYC).", "Together these used 82 vCPU-hours."]}}